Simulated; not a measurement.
{"material": "amorphous Al₀.₉Ta₀.₁O₁.₆ on InP", "family": "amorphous insulators on silicon, germanium and other cubic channels", "design": {"channel": "InP", "host": "Al", "guest": "Ta", "share": 0.1, "nitrogen": 0}, "what": "one periodic stack of amorphous Al₀.₉Ta₀.₁O₁.₆ and InP(001), with two interfaces", "formula": "Al58In48Ta6O114P40", "method": "A stack is periodic, with two abrupt interfaces on InP(001), and has no native oxide, interlayer, hydrogen or fixed charge. Both of the channel's faces end in In. The insulator has just enough extra anions to take the electrons of the faces' cut bonds. The insulator was melted and quenched between the faces by the learned potential PET-MAD, with every mass set to 25 u, under restraints that keep the channel whole, its back bonds free of anions, the anions apart and the film unpolarised. Then r²SCAN relaxed it for up to about eight steps at one k-point, with the channel's inner planes held, and lined up the two sides by the potentials at their atoms. The insulator's edges are medians over 6 cells of the glass alone, which PET-MAD quenched and r²SCAN relaxed. They are from PBE0 with 1/ε∞ of exact exchange, in one snapshot of PET-MAD's zero-point and 300 K vibrations. The channel's edges are HSE06's at r²SCAN's lattice, with the valence edge raised as spin–orbit coupling raises r²SCAN's. The code is our DFT code, but for the channel's lattice and spin–orbit shift and the glass's ε∞, which are VASP's.", "check_against_measurements": {"summary": "This method failed its check, against internal photoemission from one group on 12 channels and photoemission from seven groups on silicon. Between channels, a change in the insulator's conduction edge over the channel's valence edge was 0.68 eV off (root mean square), where 0.5 was allowed and predicting no change gives 0.70. A change of insulator was 0.69 eV off for electrons, against 0.64, and 0.87 for holes, against 0.92. Without silica, both were about twice as far off as predicting no change. Against internal photoemission, the conduction edges of insulators other than silica lay 0.5 eV too low on silicon, on average, and 0.5 eV too high on germanium. Barriers for holes were 0.7 eV too high on average, and Al₂O₃'s and HfO₂'s on silicon 0.9 to 2.3 eV too high. Nine of the alloy channels weren't compared, SiGe among them. The channel's gap, which the barrier for electrons subtracts, is unchecked, as are the density, the permittivity and the bonds.", "properties": {}}, "caveats": ["The potential feels no long-range field, and it sets where the ions near the interface end up, and so the interface's dipole. Melting eight pairs again in r²SCAN moved their mean barriers by up to 0.7 eV, and the standard errors leave that out.", "A stack has a gap if r²SCAN gives it over 0.3 eV at its one k-point. The others are averaged in, and the mean is unsound if they are the majority.", "By our own rule, a cell is partly crystallised if its cations' strongest Bragg peak is over half a perfect crystal's. Glassy ones have 0.15 to 0.4 of it, and some lie between.", "The hybrid's gaps of these glasses can miss those of real films by about 2 eV either way. Silica's is 9.9 eV against a measured 8.9 (Afanas'ev and Stesmans, 2000)."], "against_photoemission": "This very pair wasn't compared. In the check's Al₂O₃ on InP, the insulator's conduction edge over the channel's valence edge is within 0.1 eV of one group's measured value, and the barrier for holes is 1.08 eV above what follows from that group's gap of the insulator. This design may miss by another amount.", "this_stack": {"electron_barrier_ev": 2.534, "hole_barrier_ev": 3.294, "r2scan_gap_at_one_k_point_ev": 1.812}, "mean_of_all_stacks": {"electron_barrier_ev": 2.819, "hole_barrier_ev": 3.008, "percent_with_a_gap": 100.0}, "partly_crystallised": false, "strongest_bragg_peak_of_the_cations": 0.154, "mean_atom_of_the_channel_faces": {"bonds_to_insulator_anions": 2.375, "bonds_to_insulator_cations": 0.438, "bonds_along_the_face": 0.0, "share_with_under_four_bonds": 0.0}, "largest_force_left_ev_angstrom": 0.091, "quench_ps": 13.8, "structure_from_learned_potential": {"lattice_angstrom": [[11.81, 0.0, 0.0], [0.0, 11.81, 0.0], [0.0, 0.0, 31.822]], "sites_fractional": [["In", 0.0017, 0.0094, 0.4548], ["In", 0.2781, 0.3042, 0.4618], ["In", 0.0032, 0.5557, 0.4674], ["In", 0.2501, 0.7639, 0.4617], ["In", 0.5136, 0.0312, 0.4553], ["In", 0.7388, 0.2491, 0.4658], ["In", 0.5276, 0.5183, 0.4838], ["In", 0.7691, 0.7842, 0.4598], ["P", 0.1233, 0.4016, 0.4216], ["P", 0.3712, 0.1461, 0.4158], ["P", 0.1277, 0.8799, 0.4128], ["P", 0.391, 0.6313, 0.425], ["P", 0.6234, 0.388, 0.4227], ["P", 0.8755, 0.1433, 0.4157], ["P", 0.6236, 0.886, 0.4147], ["P", 0.8783, 0.6474, 0.4132], ["In", 0.011, 0.265, 0.3724], ["In", 0.2552, 0.0079, 0.37], ["In", 0.0071, 0.7564, 0.3673], ["In", 0.2596, 0.5123, 0.374], ["In", 0.5097, 0.2619, 0.371], ["In", 0.7569, 0.009, 0.3701], ["In", 0.4998, 0.7501, 0.3718], ["In", 0.7532, 0.5035, 0.3734], ["P", 0.125, 0.125, 0.3247], ["P", 0.375, 0.375, 0.3247], ["P", 0.125, 0.625, 0.3247], ["P", 0.375, 0.875, 0.3247], ["P", 0.625, 0.125, 0.3247], ["P", 0.875, 0.375, 0.3247], ["P", 0.625, 0.625, 0.3247], ["P", 0.875, 0.875, 0.3247], ["In", 0.0, 0.0, 0.2783], ["In", 0.25, 0.25, 0.2783], ["In", 0.0, 0.5, 0.2783], ["In", 0.25, 0.75, 0.2783], ["In", 0.5, 0.0, 0.2783], ["In", 0.75, 0.25, 0.2783], ["In", 0.5, 0.5, 0.2783], ["In", 0.75, 0.75, 0.2783], ["P", 0.125, 0.375, 0.2319], ["P", 0.375, 0.125, 0.2319], ["P", 0.125, 0.875, 0.2319], ["P", 0.375, 0.625, 0.2319], ["P", 0.625, 0.375, 0.2319], ["P", 0.875, 0.125, 0.2319], ["P", 0.625, 0.875, 0.2319], ["P", 0.875, 0.625, 0.2319], ["In", 0.0, 0.25, 0.1856], ["In", 0.25, 0.0, 0.1856], ["In", 0.0, 0.75, 0.1856], ["In", 0.25, 0.5, 0.1856], ["In", 0.5, 0.25, 0.1856], ["In", 0.75, 0.0, 0.1856], ["In", 0.5, 0.75, 0.1856], ["In", 0.75, 0.5, 0.1856], ["P", 0.125, 0.125, 0.1392], ["P", 0.375, 0.375, 0.1392], ["P", 0.125, 0.625, 0.1392], ["P", 0.375, 0.875, 0.1392], ["P", 0.625, 0.125, 0.1392], ["P", 0.875, 0.375, 0.1392], ["P", 0.625, 0.625, 0.1392], ["P", 0.875, 0.875, 0.1392], ["In", 0.9977, 0.0006, 0.0935], ["In", 0.2577, 0.2464, 0.0913], ["In", 0.0023, 0.4967, 0.0897], ["In", 0.2593, 0.7406, 0.093], ["In", 0.5024, 0.9997, 0.0936], ["In", 0.7614, 0.2406, 0.0909], ["In", 0.508, 0.4905, 0.0937], ["In", 0.7612, 0.738, 0.0945], ["P", 0.1355, 0.3722, 0.0432], ["P", 0.3922, 0.1284, 0.0434], ["P", 0.1275, 0.8714, 0.0525], ["P", 0.3988, 0.6238, 0.0487], ["P", 0.6344, 0.369, 0.0453], ["P", 0.8777, 0.1129, 0.0406], ["P", 0.6335, 0.8664, 0.0551], ["P", 0.8735, 0.6213, 0.04], ["In", 0.0453, 0.2077, 0.0017], ["In", 0.2744, 0.9788, 0.0069], ["In", 0.9861, 0.7828, 0.0034], ["In", 0.2701, 0.5062, 0.0037], ["In", 0.5323, 0.2409, 0.9926], ["In", 0.7314, 0.9741, 0.9978], ["In", 0.5318, 0.7523, 0.9986], ["In", 0.7329, 0.5023, 0.9938], ["O", 0.6621, 0.8648, 0.6188], ["O", 0.8588, 0.4564, 0.5697], ["Al", 0.2806, 0.781, 0.9525], ["O", 0.5889, 0.5787, 0.9595], ["Ta", 0.8986, 0.8583, 0.91], ["O", 0.1887, 0.8636, 0.6314], ["O", 0.0608, 0.1975, 0.7558], ["O", 0.8116, 0.4128, 0.9445], ["O", 0.2848, 0.6811, 0.5709], ["O", 0.7487, 0.0533, 0.5684], ["O", 0.6452, 0.4592, 0.5322], ["O", 0.5365, 0.0704, 0.5965], ["O", 0.4778, 0.52, 0.7764], ["Al", 0.1918, 0.7223, 0.6197], ["Al", 0.2033, 0.5315, 0.7851], ["O", 0.6099, 0.8696, 0.9581], ["O", 0.8579, 0.8715, 0.9706], ["O", 0.0745, 0.678, 0.5815], ["O", 0.0804, 0.4503, 0.6766], ["O", 0.6077, 0.2521, 0.5586], ["Ta", 0.9746, 0.8779, 0.8011], ["Al", 0.5388, 0.0314, 0.839], ["O", 0.5096, 0.2942, 0.6301], ["Al", 0.9471, 0.4094, 0.6976], ["Al", 0.144, 0.0606, 0.8419], ["O", 0.7008, 0.6963, 0.686], ["O", 0.4301, 0.4641, 0.5744], ["O", 0.7377, 0.1033, 0.8235], ["Al", 0.4214, 0.6193, 0.5754], ["O", 0.5211, 0.4185, 0.8629], ["O", 0.744, 0.6577, 0.5697], ["Al", 0.6154, 0.7802, 0.7234], ["Al", 0.5443, 0.124, 0.5416], ["O", 0.0297, 0.2781, 0.5567], ["O", 0.1872, 0.0795, 0.5701], ["Al", 0.2955, 0.641, 0.8706], ["Al", 0.3126, 0.3898, 0.5485], ["O", 0.0111, 0.7433, 0.939], ["Al", 0.6299, 0.2843, 0.7405], ["O", 0.1679, 0.102, 0.978], ["Al", 0.733, 0.3226, 0.9084], ["O", 0.6445, 0.2302, 0.8734], ["Al", 0.5831, 0.4851, 0.8163], ["O", 0.314, 0.4167, 0.6795], ["Al", 0.786, 0.2201, 0.6664], ["Al", 0.3656, 0.1357, 0.7929], ["O", 0.7986, 0.9659, 0.8926], ["O", 0.9095, 0.6397, 0.5212], ["O", 0.1352, 0.6037, 0.7418], ["Al", 0.9238, 0.3536, 0.5352], ["Al", 0.572, 0.3901, 0.6664], ["O", 0.6959, 0.3201, 0.6905], ["O", 0.3181, 0.1974, 0.7461], ["O", 0.5265, 0.7557, 0.7675], ["O", 0.5015, 0.6614, 0.5311], ["O", 0.1593, 0.2541, 0.6897], ["O", 0.0182, 0.7367, 0.7818], ["Al", 0.4571, 0.8873, 0.7857], ["O", 0.5974, 0.9482, 0.8], ["Ta", 0.4962, 0.4765, 0.9274], ["O", 0.1362, 0.6581, 0.4921], ["O", 0.9394, 0.4478, 0.7487], ["Al", 0.143, 0.9423, 0.673], ["O", 0.6488, 0.6129, 0.8281], ["Al", 0.0392, 0.1695, 0.6987], ["O", 0.8296, 0.196, 0.9005], ["O", 0.2192, 0.649, 0.9657], ["O", 0.9948, 0.8657, 0.8569], ["O", 0.3156, 0.7726, 0.8966], ["Al", 0.7314, 0.0926, 0.8805], ["O", 0.5136, 0.5188, 0.6855], ["O", 0.3006, 0.6174, 0.8145], ["O", 0.0429, 0.5018, 0.9553], ["O", 0.0751, 0.5104, 0.8103], ["O", 0.1876, 0.8941, 0.9556], ["Ta", 0.2033, 0.5417, 0.6886], ["O", 0.3743, 0.8248, 0.9909], ["O", 0.349, 0.6051, 0.7229], ["Al", 0.2535, 0.2456, 0.8765], ["O", 0.8951, 0.0186, 0.7756], ["O", 0.6954, 0.6345, 0.4888], ["O", 0.8659, 0.9305, 0.4856], ["O", 0.8254, 0.2433, 0.5229], ["O", 0.7216, 0.0835, 0.6585], ["Al", 0.0549, 0.7188, 0.7173], ["O", 0.8496, 0.4851, 0.664], ["Al", 0.2195, 0.9032, 0.7532], ["Al", 0.9684, 0.5798, 0.7722], ["O", 0.3258, 0.8094, 0.7716], ["Al", 0.1089, 0.4706, 0.8619], ["Al", 0.7413, 0.9755, 0.7858], ["O", 0.6448, 0.3501, 0.7903], ["O", 0.8825, 0.4388, 0.4915], ["O", 0.2622, 0.2469, 0.5244], ["O", 0.6003, 0.344, 0.9389], ["Al", 0.6447, 0.0435, 0.7061], ["Al", 0.8824, 0.4298, 0.8321], ["Ta", 0.2551, 0.0443, 0.5197], ["Al", 0.7746, 0.6868, 0.834], ["O", 0.6281, 0.1167, 0.4937], ["O", 0.9968, 0.0141, 0.9218], ["O", 0.501, 0.3288, 0.7195], ["Al", 0.7508, 0.2056, 0.5668], ["O", 0.6853, 0.9145, 0.7289], ["O", 0.2176, 0.3789, 0.8601], ["Al", 0.1932, 0.2769, 0.744], ["O", 0.5072, 0.7718, 0.6842], ["Al", 0.7934, 0.427, 0.6171], ["O", 0.873, 0.2864, 0.806], ["O", 0.34, 0.1597, 0.6589], ["O", 0.8673, 0.5748, 0.8142], ["Al", 0.981, 0.1562, 0.901], ["O", 0.1458, 0.0875, 0.4808], ["Al", 0.171, 0.6159, 0.5436], ["O", 0.9193, 0.6586, 0.7219], ["Al", 0.7975, 0.9355, 0.535], ["Al", 0.4031, 0.6634, 0.7722], ["Al", 0.9492, 0.1604, 0.7932], ["O", 0.4085, 0.0178, 0.7618], ["O", 0.8939, 0.8635, 0.5672], ["O", 0.4217, 0.0694, 0.5172], ["O", 0.8097, 0.8309, 0.8028], ["Al", 0.6685, 0.0055, 0.6133], ["O", 0.8875, 0.6995, 0.6342], ["O", 0.1436, 0.1598, 0.8967], ["O", 0.7971, 0.2707, 0.614], ["O", 0.7576, 0.3946, 0.8589], ["O", 0.3978, 0.9833, 0.9274], ["O", 0.4851, 0.1686, 0.8232], ["O", 0.2013, 0.9675, 0.8784], ["O", 0.0038, 0.1196, 0.8421], ["O", 0.5952, 0.0281, 0.8882], ["O", 0.2556, 0.9868, 0.7079], ["O", 0.0397, 0.0457, 0.6727], ["O", 0.5064, 0.6633, 0.6179], ["O", 0.8218, 0.7374, 0.8834], ["Al", 0.0966, 0.6244, 0.9353], ["Al", 0.5684, 0.3952, 0.5764], ["Al", 0.7832, 0.5376, 0.5257], ["O", 0.9756, 0.4209, 0.8771], ["Al", 0.3665, 0.0851, 0.7096], ["O", 0.9192, 0.2577, 0.6881], ["O", 0.3993, 0.5722, 0.8992], ["Al", 0.6109, 0.747, 0.6421], ["O", 0.3964, 0.4213, 0.9673], ["Ta", 0.91, 0.7119, 0.5766], ["Al", 0.2696, 0.2909, 0.6535], ["O", 0.2982, 0.6234, 0.646], ["O", 0.1121, 0.6717, 0.668], ["O", 0.6485, 0.4498, 0.6198], ["O", 0.1042, 0.8549, 0.7199], ["O", 0.417, 0.9385, 0.8385], ["O", 0.6809, 0.1444, 0.743], ["O", 0.1296, 0.9626, 0.7945], ["Al", 0.5015, 0.2688, 0.8669], ["Al", 0.422, 0.4561, 0.7272], ["O", 0.1555, 0.5991, 0.8847], ["O", 0.2642, 0.892, 0.5077], ["O", 0.5094, 0.0685, 0.6853], ["O", 0.9981, 0.2641, 0.9427], ["O", 0.6805, 0.8505, 0.5211], ["Al", 0.9572, 0.4029, 0.9331], ["Al", 0.6409, 0.7118, 0.5342], ["Al", 0.435, 0.6408, 0.6701], ["Al", 0.1605, 0.2295, 0.5665], ["Al", 0.146, 0.022, 0.9297], ["Al", 0.5407, 0.9886, 0.9376], ["O", 0.6114, 0.0942, 0.9695], ["O", 0.2479, 0.414, 0.756], ["O", 0.1945, 0.474, 0.5407], ["O", 0.3941, 0.4009, 0.4971], ["Al", 0.3375, 0.9177, 0.8843], ["O", 0.2502, 0.3104, 0.5995], ["Al", 0.7303, 0.264, 0.8253], ["O", 0.2523, 0.1578, 0.8268], ["Al", 0.4774, 0.1528, 0.6388], ["Al", 0.8352, 0.6336, 0.6782], ["O", 0.3875, 0.2438, 0.8981]]}, "structure_after_r2scan": {"lattice_angstrom": [[11.81, 0.0, 0.0], [0.0, 11.81, 0.0], [0.0, 0.0, 31.822]], "sites_fractional": [["In", 0.9925, 0.9996, 0.4554], ["In", 0.271, 0.2916, 0.4619], ["In", 0.994, 0.5413, 0.4688], ["In", 0.2384, 0.7543, 0.4628], ["In", 0.508, 0.0239, 0.4551], ["In", 0.7316, 0.2421, 0.468], ["In", 0.5172, 0.5078, 0.4822], ["In", 0.7622, 0.7738, 0.4611], ["P", 0.1176, 0.3945, 0.4223], ["P", 0.3681, 0.1404, 0.4153], ["P", 0.1219, 0.8742, 0.4131], ["P", 0.3841, 0.6272, 0.4258], ["P", 0.6201, 0.3817, 0.4232], ["P", 0.8694, 0.1385, 0.4174], ["P", 0.6204, 0.8795, 0.4154], ["P", 0.8746, 0.64, 0.4144], ["In", 0.0059, 0.2592, 0.3728], ["In", 0.2505, 0.0026, 0.3702], ["In", 0.0017, 0.7505, 0.3676], ["In", 0.2548, 0.5073, 0.3746], ["In", 0.5069, 0.2584, 0.371], ["In", 0.7528, 0.0046, 0.3706], ["In", 0.4951, 0.7455, 0.372], ["In", 0.7492, 0.4989, 0.3735], ["P", 0.125, 0.125, 0.3247], ["P", 0.375, 0.375, 0.3247], ["P", 0.125, 0.625, 0.3247], ["P", 0.375, 0.875, 0.3247], ["P", 0.625, 0.125, 0.3247], ["P", 0.875, 0.375, 0.3247], ["P", 0.625, 0.625, 0.3247], ["P", 0.875, 0.875, 0.3247], ["In", 0.0, 0.0, 0.2783], ["In", 0.25, 0.25, 0.2783], ["In", 0.0, 0.5, 0.2783], ["In", 0.25, 0.75, 0.2783], ["In", 0.5, 0.0, 0.2783], ["In", 0.75, 0.25, 0.2783], ["In", 0.5, 0.5, 0.2783], ["In", 0.75, 0.75, 0.2783], ["P", 0.125, 0.375, 0.2319], ["P", 0.375, 0.125, 0.2319], ["P", 0.125, 0.875, 0.2319], ["P", 0.375, 0.625, 0.2319], ["P", 0.625, 0.375, 0.2319], ["P", 0.875, 0.125, 0.2319], ["P", 0.625, 0.875, 0.2319], ["P", 0.875, 0.625, 0.2319], ["In", 0.0, 0.25, 0.1856], ["In", 0.25, 0.0, 0.1856], ["In", 0.0, 0.75, 0.1856], ["In", 0.25, 0.5, 0.1856], ["In", 0.5, 0.25, 0.1856], ["In", 0.75, 0.0, 0.1856], ["In", 0.5, 0.75, 0.1856], ["In", 0.75, 0.5, 0.1856], ["P", 0.125, 0.125, 0.1392], ["P", 0.375, 0.375, 0.1392], ["P", 0.125, 0.625, 0.1392], ["P", 0.375, 0.875, 0.1392], ["P", 0.625, 0.125, 0.1392], ["P", 0.875, 0.375, 0.1392], ["P", 0.625, 0.625, 0.1392], ["P", 0.875, 0.875, 0.1392], ["In", 0.9943, 0.0026, 0.0932], ["In", 0.2539, 0.2474, 0.091], ["In", 0.9979, 0.4972, 0.0893], ["In", 0.2575, 0.7417, 0.0931], ["In", 0.4993, 0.0018, 0.0936], ["In", 0.7606, 0.2409, 0.0904], ["In", 0.5096, 0.4883, 0.0934], ["In", 0.7611, 0.738, 0.0934], ["P", 0.1243, 0.3651, 0.0423], ["P", 0.383, 0.1244, 0.0425], ["P", 0.1252, 0.8727, 0.0534], ["P", 0.3893, 0.6153, 0.049], ["P", 0.6314, 0.3652, 0.0441], ["P", 0.8679, 0.1072, 0.0397], ["P", 0.6229, 0.8614, 0.0558], ["P", 0.8708, 0.6186, 0.038], ["In", 0.0326, 0.2017, 0.9994], ["In", 0.2659, 0.9752, 0.0033], ["In", 0.9891, 0.7834, 0.0024], ["In", 0.2582, 0.4985, 0.0044], ["In", 0.5226, 0.2346, 0.9937], ["In", 0.715, 0.9651, 0.9963], ["In", 0.5116, 0.7462, 0.0011], ["In", 0.7252, 0.4983, 0.9911], ["O", 0.6424, 0.8465, 0.6211], ["O", 0.8442, 0.4428, 0.5732], ["Al", 0.2552, 0.7685, 0.9534], ["O", 0.5751, 0.5653, 0.9585], ["Ta", 0.8714, 0.8455, 0.9126], ["O", 0.1633, 0.8385, 0.6335], ["O", 0.041, 0.1835, 0.7546], ["O", 0.7886, 0.4026, 0.94], ["O", 0.2713, 0.6639, 0.5731], ["O", 0.738, 0.0363, 0.5707], ["O", 0.634, 0.445, 0.5313], ["O", 0.5226, 0.0529, 0.5962], ["O", 0.4585, 0.4994, 0.7772], ["Al", 0.1729, 0.6974, 0.6222], ["Al", 0.1839, 0.5172, 0.7877], ["O", 0.5858, 0.8591, 0.9594], ["O", 0.8446, 0.8586, 0.9742], ["O", 0.0597, 0.6544, 0.5832], ["O", 0.0525, 0.4281, 0.6947], ["O", 0.5965, 0.2381, 0.5612], ["Ta", 0.9447, 0.8655, 0.8027], ["Al", 0.5218, 0.0187, 0.8368], ["O", 0.4839, 0.2716, 0.6322], ["Al", 0.9138, 0.3899, 0.7096], ["Al", 0.1203, 0.0436, 0.8412], ["O", 0.6811, 0.6767, 0.6884], ["O", 0.4197, 0.4496, 0.5744], ["O", 0.6973, 0.0765, 0.8264], ["Al", 0.4087, 0.6043, 0.5752], ["O", 0.4968, 0.4027, 0.8639], ["O", 0.7292, 0.6411, 0.5696], ["Al", 0.5925, 0.7598, 0.7252], ["Al", 0.5323, 0.1124, 0.5421], ["O", 0.0189, 0.2679, 0.5585], ["O", 0.1754, 0.0677, 0.5705], ["Al", 0.275, 0.6277, 0.872], ["Al", 0.3023, 0.3767, 0.5481], ["O", 0.9863, 0.7287, 0.9381], ["Al", 0.603, 0.2581, 0.7414], ["O", 0.152, 0.0921, 0.9753], ["Al", 0.7078, 0.3119, 0.9053], ["O", 0.6158, 0.2142, 0.8742], ["Al", 0.5623, 0.4645, 0.8174], ["O", 0.2908, 0.3947, 0.6817], ["Al", 0.7665, 0.1994, 0.6686], ["Al", 0.3403, 0.1197, 0.7915], ["O", 0.7658, 0.9572, 0.9037], ["O", 0.8971, 0.6245, 0.5226], ["O", 0.1273, 0.5996, 0.7448], ["Al", 0.9105, 0.3417, 0.5381], ["Al", 0.5512, 0.3663, 0.6666], ["O", 0.6723, 0.2953, 0.6923], ["O", 0.2945, 0.1809, 0.7443], ["O", 0.5023, 0.737, 0.7687], ["O", 0.4895, 0.6489, 0.5318], ["O", 0.1394, 0.2329, 0.6865], ["O", 0.9906, 0.7258, 0.7831], ["Al", 0.4293, 0.87, 0.7862], ["O", 0.5691, 0.9277, 0.7982], ["Ta", 0.4789, 0.465, 0.928], ["O", 0.1242, 0.649, 0.4934], ["O", 0.8932, 0.4329, 0.7621], ["Al", 0.1163, 0.9233, 0.6731], ["O", 0.6207, 0.5956, 0.8303], ["Al", 0.0185, 0.1528, 0.6976], ["O", 0.8045, 0.1832, 0.8972], ["O", 0.1913, 0.6371, 0.9672], ["O", 0.9629, 0.8522, 0.8587], ["O", 0.2932, 0.7605, 0.8979], ["Al", 0.6997, 0.0771, 0.8841], ["O", 0.4943, 0.4959, 0.6853], ["O", 0.2847, 0.6005, 0.8162], ["O", 0.0191, 0.4819, 0.9485], ["O", 0.0525, 0.5094, 0.8106], ["O", 0.1578, 0.879, 0.9568], ["Ta", 0.1828, 0.5199, 0.6937], ["O", 0.3499, 0.8117, 0.9919], ["O", 0.3328, 0.5831, 0.7237], ["Al", 0.2247, 0.2331, 0.8733], ["O", 0.8655, 0.0027, 0.7749], ["O", 0.6842, 0.6231, 0.4892], ["O", 0.8613, 0.9187, 0.4885], ["O", 0.8136, 0.2306, 0.5261], ["O", 0.7015, 0.064, 0.6597], ["Al", 0.035, 0.6977, 0.7181], ["O", 0.8271, 0.4612, 0.6704], ["Al", 0.1927, 0.8839, 0.7533], ["Al", 0.9395, 0.576, 0.7783], ["O", 0.3005, 0.7913, 0.7717], ["Al", 0.0801, 0.4587, 0.8614], ["Al", 0.7118, 0.9591, 0.7844], ["O", 0.6166, 0.3259, 0.7904], ["O", 0.8705, 0.4252, 0.4938], ["O", 0.2531, 0.2349, 0.5249], ["O", 0.5802, 0.3308, 0.9384], ["Al", 0.6213, 0.0204, 0.7058], ["Al", 0.8546, 0.4084, 0.823], ["Ta", 0.2453, 0.0328, 0.5202], ["Al", 0.7436, 0.6733, 0.8376], ["O", 0.6182, 0.1092, 0.495], ["O", 0.9727, 0.0009, 0.9217], ["O", 0.4774, 0.307, 0.72], ["Al", 0.7391, 0.1887, 0.5693], ["O", 0.664, 0.8928, 0.7287], ["O", 0.1891, 0.3664, 0.8561], ["Al", 0.1722, 0.264, 0.7407], ["O", 0.4863, 0.7497, 0.6856], ["Al", 0.7801, 0.4078, 0.6207], ["O", 0.8413, 0.2538, 0.8035], ["O", 0.318, 0.1347, 0.6576], ["O", 0.8414, 0.5683, 0.8197], ["Al", 0.9552, 0.1407, 0.899], ["O", 0.1389, 0.0772, 0.4807], ["Al", 0.1588, 0.6021, 0.5443], ["O", 0.9014, 0.6319, 0.7242], ["Al", 0.7901, 0.9202, 0.5372], ["Al", 0.3834, 0.6431, 0.7733], ["Al", 0.9285, 0.1394, 0.7909], ["O", 0.3811, 0.9999, 0.7615], ["O", 0.8801, 0.8439, 0.5709], ["O", 0.4109, 0.0588, 0.5171], ["O", 0.7812, 0.8178, 0.8048], ["Al", 0.6526, 0.9864, 0.6137], ["O", 0.8672, 0.6707, 0.6357], ["O", 0.1157, 0.1464, 0.8938], ["O", 0.7862, 0.2521, 0.6169], ["O", 0.732, 0.3763, 0.854], ["O", 0.3703, 0.9699, 0.9307], ["O", 0.4593, 0.1541, 0.8221], ["O", 0.1795, 0.9536, 0.8788], ["O", 0.9775, 0.0949, 0.8403], ["O", 0.563, 0.0114, 0.8883], ["O", 0.2281, 0.9684, 0.708], ["O", 0.013, 0.0275, 0.6725], ["O", 0.4893, 0.6433, 0.6192], ["O", 0.7865, 0.7302, 0.8866], ["Al", 0.0723, 0.6097, 0.9346], ["Al", 0.5585, 0.3836, 0.5749], ["Al", 0.77, 0.5247, 0.5265], ["O", 0.9485, 0.3957, 0.8706], ["Al", 0.3415, 0.064, 0.709], ["O", 0.8937, 0.2397, 0.6943], ["O", 0.3764, 0.5602, 0.9021], ["Al", 0.5912, 0.7283, 0.644], ["O", 0.383, 0.4096, 0.9694], ["Ta", 0.8949, 0.6913, 0.5785], ["Al", 0.2564, 0.2704, 0.6528], ["O", 0.2766, 0.601, 0.6486], ["O", 0.0879, 0.6413, 0.6694], ["O", 0.6337, 0.4257, 0.6209], ["O", 0.078, 0.8356, 0.7194], ["O", 0.3943, 0.9256, 0.839], ["O", 0.6539, 0.1176, 0.7448], ["O", 0.103, 0.9442, 0.7947], ["Al", 0.473, 0.2533, 0.8663], ["Al", 0.406, 0.4368, 0.7279], ["O", 0.1345, 0.5853, 0.8846], ["O", 0.2527, 0.88, 0.5097], ["O", 0.4859, 0.0448, 0.6855], ["O", 0.9715, 0.2476, 0.9409], ["O", 0.6719, 0.8383, 0.5224], ["Al", 0.9314, 0.384, 0.927], ["Al", 0.6286, 0.7, 0.5341], ["Al", 0.415, 0.6183, 0.6706], ["Al", 0.1497, 0.2175, 0.5666], ["Al", 0.1215, 0.0077, 0.929], ["Al", 0.5163, 0.9767, 0.9386], ["O", 0.5926, 0.084, 0.9684], ["O", 0.222, 0.4008, 0.7566], ["O", 0.1847, 0.4611, 0.5393], ["O", 0.3861, 0.3885, 0.4973], ["Al", 0.3168, 0.9058, 0.885], ["O", 0.2379, 0.299, 0.5996], ["Al", 0.7027, 0.2389, 0.8253], ["O", 0.2264, 0.1416, 0.8251], ["Al", 0.457, 0.1292, 0.6388], ["Al", 0.814, 0.6115, 0.6808], ["O", 0.3567, 0.2302, 0.8963]]}, "definitions": "The barrier for holes is the channel's valence edge less the insulator's, and that for electrons is the insulator's conduction edge less the channel's. By our own rule, the glass's valence edge passes over one filled level for every 20 anions, which in oxides usually puts it 0.2 to 0.7 eV under the highest, and with nitrogen can put it further. Its conduction edge passes over up to as many empty levels that are spread over fewer than ten atoms.", "run_times": ["r²SCAN and HSE06 on the channel's crystal in our DFT code (8 atoms): 28 s on 16 vCPUs (AMD EPYC).", "melt, quench and vibrations of the glass with PET-MAD, 6 runs (120 atoms): 1,662 to 2,682 s each on 4 vCPUs (AMD EPYC).", "r²SCAN relaxation of the glass in our DFT code, 6 runs (120 atoms): 97 to 299 s each on 16 vCPUs (AMD EPYC, Intel Xeon).", "levels of the glass in our DFT code, once with HSE06 and twice with dielectric-dependent PBE0, 6 runs (120 atoms): 149 to 371 s each on 16 vCPUs (AMD EPYC, Intel Xeon).", "melt and quench of the insulator on the channel with PET-MAD, 10 runs (266 atoms): 840 to 1,699 s each on 16 vCPUs (AMD EPYC, Intel Xeon).", "r²SCAN relaxation of the stack in our DFT code, 10 runs (266 atoms): 179 to 318 s each on 16 vCPUs (AMD EPYC, Intel Xeon)."]}